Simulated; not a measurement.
{"formula": "Mg3BN3", "space_group": "P6_3/m", "property": "Bader charges", "method": {"name": "r²SCAN, with Bader's analysis of the density", "program": "our DFT code", "known_error": "In our tests on over 100 crystals, our DFT code's and VASP's mean charges of an element differed by 0.01 e in the median, and by about 0.3 e at most, in perchlorates, where our DFT code's match a calculation with all the electrons."}, "notes": ["A Bader charge is not an oxidation state: in a salt it's usually smaller, and in an alloy it also counts how the atoms share the space.", "Our own script averages the atoms' charges, and gives any maximum of the density on a bond between two like atoms of a non-metal or metalloid to those atoms.", "The remaining notes are on the crystal's structure and ground state.", "The gap in r²SCAN is typically 20 to 30% too narrow, by our tests."], "values": {"mean_charges_e": {"Mg": 1.7, "B": 2.14, "N": -2.42}, "mean_basin_volumes_Å3": {"Mg": 5.1, "B": 2.4, "N": 17.7}}, "structure": {"cell": {"a": 6.036, "c": 4.474}, "sites": [["Mg", "6h", 0.3537, 0.0777, 0.25], ["B", "2c", "1/3", "2/3", 0.25], ["N", "6h", 0.0981, 0.6915, 0.25]], "relaxed_in": "r²SCAN", "starting_structure": "a calculated one from the Alexandria database"}, "ground_state": {"method": "r²SCAN", "program": "our DFT code", "energy_above_hull_meV_per_atom": 40, "magnetic_order": "none"}, "notes_on_the_results": {"notes": ["The remaining notes are on the crystal's structure and ground state.", "Another structure of this formula, a measured one (COD 1511235) in space group P6_3/mmc, lies 24 meV per atom below the crystal."]}, "run_times": {"this_property": ["Our DFT code, r²SCAN single point with Bader charges (14 atoms, 324 k-points): 16 s on 4 vCPUs (AMD EPYC)."]}}